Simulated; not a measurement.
{"formula": "Hf6ZnIn2", "space_group": "P-62m", "property": "plasma frequency and Fermi velocity", "method": {"name": "r²SCAN", "program": "The DFT code and BoltzTraP2 26.3.1", "known_error": "In our tests on 28 metals, its plasma frequencies missed the measured ones by 13% in the median and were mostly too high, most of all in the magnets Fe and FeSn, at 1.7 and 2.6 times the measured."}, "notes": ["BoltzTraP2 interpolated the bands from 100 irreducible k-points. The sums over the Fermi surface are at 300 K, without spin–orbit coupling. The plasma frequency is Drude's, unscreened. All electrons are taken to have one mean free path λ, which isn't calculated. Correlations that make electrons heavier are left out."], "caution": "Some of these results are doubtful; see the notes after them.", "values": {"plasma_frequency_eV": 3.87, "rms_fermi_velocity_1e5_m_per_s": 4.11, "resistivity_times_mean_free_path_1e-16_ohm_m2": 14.0, "lowest_plasma_frequency_eV": 1.68, "highest_plasma_frequency_eV": 6.27, "resistivity_times_mean_free_path_along_best_axis_1e-16_ohm_m2": 5.5, "resistivity_times_mean_free_path_along_worst_axis_1e-16_ohm_m2": 63.3}, "structure": {"cell": {"a": 8.002, "c": 3.446}, "sites": [["Hf", "3f", 0.3867, 0, 0], ["Hf", "3g", 0.7402, 0, 0.5], ["Zn", "1a", 0, 0, 0], ["In", "2d", "1/3", "2/3", 0.5]], "relaxed_in": "r²SCAN", "starting_structure": "a calculated one from the Alexandria database"}, "ground_state": {"method": "r²SCAN", "program": "dft", "energy_above_hull_meV_per_atom": 40, "magnetic_order": "none"}, "notes_on_the_results": {"notes": ["The plasma frequency is 1.68 eV in the ab plane and 6.27 along c, with a root mean square of 3.87. On their own k-mesh, these sums have 0.72 states per eV and atom at the Fermi level.", "The resistivity times λ is 63.3 × 10⁻¹⁶ Ω m² in the ab plane and 5.50 along c, with a harmonic mean of 14.0.", "Its free electrons move almost only along one direction. Such a metal often opens a gap by a Peierls distortion, which needs a larger cell or less symmetry than the relaxation allows."]}, "run_times": {"this_property": ["r²SCAN single point with band energies, 2 runs (9 atoms, 300 k-points): 86 s (bands at 56 k-points) and 1.9 min (bands at 100 k-points) on 4 vCPUs (Intel Xeon).", "r²SCAN single point with band energies (9 atoms, 300 k-points, bands at 320 k-points): 40 s on 16 vCPUs (Intel Xeon).", "BoltzTraP2, band interpolation and Boltzmann transport, 2 runs (9 atoms, 10 bands): 6 s (100 irreducible k-points) and 7 s (56 irreducible k-points) on 4 vCPUs (AMD EPYC).", "Together these used 25 vCPU-minutes."]}}